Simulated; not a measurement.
{"formula": "Y5Ir4Cu", "space_group": "P4/mmm", "property": "Bader charges", "method": {"name": "r²SCAN, with Bader's analysis of the density", "program": "our DFT code", "known_error": "In our tests on over 100 crystals, our DFT code's and VASP's mean charges of an element differed by 0.01 e in the median, and by about 0.3 e at most, in perchlorates, where our DFT code's match a calculation with all the electrons."}, "notes": ["Sites are numbered by element in the order of the structure's list, and are given only where an element's atoms differ by 0.05 e or more.", "A Bader charge is not an oxidation state: in a salt it's usually smaller, and in an alloy it also counts how the atoms share the space.", "Our own script averages the atoms' charges, and gives any maximum of the density on a bond between two like atoms of a non-metal or metalloid to those atoms.", "Electrons between the atoms, as in an electride, count as an atom's unless the density has a maximum there.", "The values leave out spin–orbit coupling."], "caution": "The crystal's structure or ground state is in some doubt; see the notes after the results.", "values": {"mean_charges_e": {"Y": 1.67, "Ir": -1.78, "Cu": -1.22}, "charges_of_unlike_sites_e": {"Y1": 1.69, "Y2": 1.69, "Y3": 1.63, "Ir1": -1.73, "Ir2": -1.83}, "mean_basin_volumes_Å3": {"Y": 14.2, "Ir": 26.8, "Cu": 23.6}}, "structure": {"cell": {"a": 3.399, "c": 17.459}, "sites": [["Y", "1a", 0, 0, 0], ["Y", "2g", 0, 0, 0.1978], ["Y", "2g", 0, 0, 0.3949], ["Ir", "2h", 0.5, 0.5, 0.0993], ["Ir", "2h", 0.5, 0.5, 0.2989], ["Cu", "1d", 0.5, 0.5, 0.5]], "relaxed_in": "r²SCAN", "starting_structure": "a calculated one from the Alexandria database"}, "ground_state": {"method": "r²SCAN", "program": "our DFT code", "energy_above_hull_meV_per_atom": 30, "magnetic_order": "antiferromagnetic", "kind_of_order_is_decided_in_this_method": false}, "notes_on_the_results": {"notes": ["The remaining notes are on the crystal's structure and ground state.", "The magnetic order is undecided, since the lowest states are too close to rank with confidence. DFT often gives a metal weak moments that the real one lacks, so this one's may not be real."]}, "run_times": {"this_property": ["Our DFT code, r²SCAN single point with Bader charges (10 atoms, 400 k-points, spin-polarised): 3.9 min on 4 vCPUs (Intel Xeon)."]}}